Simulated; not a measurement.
{"formula": "Mn6O11F", "space_group": "Cm", "property": "electric field gradients and quadrupole couplings", "method": {"name": "r²SCAN+U (U = 1.7 eV on Mn)", "program": "dft", "known_error": "In our tests on 74 crystals, none a known magnet or with a U, 83 quadrupole couplings lay typically 10% from the measured ones, but small ones can be far off, and in four salts with nearly degenerate d orbitals Fe's Mössbauer splittings were mostly 1.6 to 3 times too large."}, "notes": ["The gradients are for atoms at rest. Vzz is the tensor's principal value of largest size. A coupling is the size of eQVzz/h, for the isotope's tabulated quadrupole moment Q (Stone, IAEA, INDC(NDS)-0833, 2021). A site's number counts its element's sites in the structure's order.", "The gradients are those of the magnetic state, whose order, uneven filling of the orbitals or slight distortion can give a site a gradient or an asymmetry that the structure's symmetry forbids. Where it makes a site's atoms differ, the largest is given. An NQR line leaves out the hyperfine field of that order, which would split it.", "The remaining notes are on the crystal's structure and ground state.", "In our tests on oxides, the gap in r²SCAN with a U missed measured ones by 0.5 eV on average, and was about as often too wide as too narrow.", "r²SCAN+U can choose the wrong magnetic order, or give one to a crystal that really has none."], "caution": "Some of these results are doubtful; see the notes after them.", "structure": {"cell": {"a": 8.601, "b": 6.198, "c": 6.994, "beta": 113.18}, "sites": [["Mn", "2a", 0, 0, 0], ["Mn", "2a", 0.0037, 0, 0.4826], ["Mn", "2a", 0.3293, 0, 0.8286], ["Mn", "2a", 0.3345, 0, 0.3191], ["Mn", "2a", 0.6525, 0, 0.6627], ["Mn", "2a", 0.6666, 0, 0.1607], ["O", "2a", 0.1064, 0, 0.2809], ["O", "2a", 0.23, 0, 0.0267], ["O", "2a", 0.4297, 0, 0.6209], ["O", "2a", 0.5665, 0, 0.3666], ["O", "2a", 0.7645, 0, 0.9571], ["O", "4b", -0.0026, 0.3052, 0.9918], ["O", "4b", 0.1652, 0.1963, 0.6635], ["O", "4b", 0.3307, 0.3049, 0.3221], ["F", "2a", 0.8866, 0, 0.6941]], "relaxed_in": "r²SCAN+U (U = 1.7 eV on Mn)", "starting_structure": "a calculated one from the Materials Project"}, "values": {"sites": {"Mn1": {"Vzz_1e21_V_per_m2": -1.75, "asymmetry": 0.84, "Vzz_axis": "along b (towards a neighbouring O)", "isotope": "55Mn", "quadrupole_coupling_size_MHz": 14.0, "highest_NQR_line_MHz": 3.8}, "Mn2": {"Vzz_1e21_V_per_m2": 3.5, "asymmetry": 0.96, "Vzz_axis": "along b", "isotope": "55Mn", "quadrupole_coupling_size_MHz": 27.9, "highest_NQR_line_MHz": 7.44}, "Mn3": {"Vzz_1e21_V_per_m2": -2.03, "asymmetry": 0.96, "Vzz_axis": "at 40° to its shortest bond (to O)", "isotope": "55Mn", "quadrupole_coupling_size_MHz": 16.2, "highest_NQR_line_MHz": 4.31}, "Mn4": {"Vzz_1e21_V_per_m2": 3.12, "asymmetry": 0.6, "Vzz_axis": "at 84° to its shortest bond (to O)", "isotope": "55Mn", "quadrupole_coupling_size_MHz": 24.9, "highest_NQR_line_MHz": 7.03}, "Mn5": {"Vzz_1e21_V_per_m2": 3.87, "asymmetry": 0.5, "Vzz_axis": "at 16° to its shortest bond (to O)", "isotope": "55Mn", "quadrupole_coupling_size_MHz": 30.9, "highest_NQR_line_MHz": 8.87}, "Mn6": {"Vzz_1e21_V_per_m2": -2.23, "asymmetry": 0.72, "Vzz_axis": "at 40° to its shortest bond (to O)", "isotope": "55Mn", "quadrupole_coupling_size_MHz": 17.8, "highest_NQR_line_MHz": 4.94}, "O1": {"Vzz_1e21_V_per_m2": -13.3, "asymmetry": 0.37, "isotope": "17O", "quadrupole_coupling_size_MHz": 8.26, "highest_NQR_line_MHz": 2.42}, "O2": {"Vzz_1e21_V_per_m2": -12.4, "asymmetry": 0.34, "isotope": "17O", "quadrupole_coupling_size_MHz": 7.66, "highest_NQR_line_MHz": 2.25}, "O3": {"Vzz_1e21_V_per_m2": -12.3, "asymmetry": 0.27, "isotope": "17O", "quadrupole_coupling_size_MHz": 7.63, "highest_NQR_line_MHz": 2.25}, "O4": {"Vzz_1e21_V_per_m2": -11.4, "asymmetry": 0.44, "isotope": "17O", "quadrupole_coupling_size_MHz": 7.07, "highest_NQR_line_MHz": 2.05}, "O5": {"Vzz_1e21_V_per_m2": -12.3, "asymmetry": 0.16, "isotope": "17O", "quadrupole_coupling_size_MHz": 7.6, "highest_NQR_line_MHz": 2.27}, "O6": {"Vzz_1e21_V_per_m2": -10.7, "asymmetry": 0.3, "isotope": "17O", "quadrupole_coupling_size_MHz": 6.63, "highest_NQR_line_MHz": 1.96}, "O7": {"Vzz_1e21_V_per_m2": -10.2, "asymmetry": 0.47, "isotope": "17O", "quadrupole_coupling_size_MHz": 6.34, "highest_NQR_line_MHz": 1.83}, "O8": {"Vzz_1e21_V_per_m2": -10.4, "asymmetry": 0.41, "isotope": "17O", "quadrupole_coupling_size_MHz": 6.45, "highest_NQR_line_MHz": 1.88}, "F": {"Vzz_1e21_V_per_m2": -10.8, "asymmetry": 0.3}}}, "ground_state": {"method": "r²SCAN+U", "program": "dft", "energy_above_hull_meV_per_atom": 30, "magnetic_order": "ferrimagnetic", "kind_of_order_is_decided_in_this_method": false}, "notes_on_the_results": {"notes": ["By Löwdin's projections, Mn2's d orbitals hold 4.98 electrons, and dxy + dx²−y² − (dxz + dyz)/2 − dz² is +0.16, with z along the axis of Vzz; Mn4's d orbitals hold 4.94 electrons, and dxy + dx²−y² − (dxz + dyz)/2 − dz² is +0.04, with z along the axis of Vzz; Mn5's d orbitals hold 4.93 electrons, and dxy + dx²−y² − (dxz + dyz)/2 − dz² is +0.06, with z along the axis of Vzz. These counts move charge from anions to cations, so they compare only between sites with like neighbours, and to about 0.03 electron. A positive imbalance makes Vzz more positive, but uneven p orbitals, which aren't counted, often outweigh it.", "Where the asymmetry is near 1, Vzz's sign and axis say little.", "The remaining notes are on the crystal's structure and ground state.", "Another structure of this formula, one from the Materials Project in space group Amm2, lies 5 meV per atom below the crystal.", "The magnetic order is undecided, since the runs disagree on how the lowest states rank.", "Against the structure on which the magnetic orders were first compared, the lowest one's relaxation shifts atoms by up to 0.08 Å.", "The electrons with a U may settle in several states, and this is the lowest that a search found in this cell."]}, "run_times": {"this_property": ["r²SCAN+U single point with electric field gradients (18 atoms, 288 k-points, spin-polarised): 83 s on 16 vCPUs (Intel Xeon).", "r²SCAN+U single point (18 atoms, 288 k-points, spin-polarised): 1.7 min on 16 vCPUs (Intel Xeon).", "Together these used 49 vCPU-minutes."]}}